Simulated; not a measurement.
{"formula": "Ba5Ta4O15", "space_group": "P-3m1", "property": "a calculation that gave no result", "of": "the paramagnet's gap, local moments and mass enhancement, from its d electrons' repulsion", "method": {"name": "DFT+DMFT, starting from the crystal as relaxed in r²SCAN", "program": "Quantum ESPRESSO 7.5", "settings": {"double_counting": "following", "kelvin": 600, "anion_u": true}, "in_general": "Dynamical mean-field theory solves open d shells' density–density repulsion by quantum Monte Carlo, without magnetic order, spin–orbit coupling or correlations between atoms. It starts from DFT, with a fixed U lowering anions' p levels. U is from linear response (±0.5 eV), and J 70% of the atom's. Gaps are mostly within 1 eV of measurement (Fe₂O₃'s is nearly doubled), γ within about threefold. Some Mott insulators stay metallic. Its bands are r²SCAN's, or PBEsol's if that loop fails, lets a d count run away or loses a high spin. In our tests its gaps on r²SCAN's and PBEsol's bands differed by up to about 0.8 eV, either way. On r²SCAN's its γ was lower in 9 of 10 metals, typically by 15%, and so further below measurement in 8. On r²SCAN's bands over a third of the high-spin oxides of Mn, Fe and Co didn't settle, and so got no values. On PBEsol's, the fluoride MnF₂'s gap is 2 to 4 eV too narrow. Quantum ESPRESSO gives the bands and U. TRIQS gives the orbitals and lattice sums, and w2dynamics the Monte Carlo, which TRIQS repeats. Our own scripts run the loop, fit the self-energy, and derive gaps, masses and γ."}, "notes": ["Its times may leave out other runs that it had begun."], "structure": {"cell": {"a": 5.8, "c": 11.85}, "sites": [["Ba", "1a", 0, 0, 0], ["Ba", "2d", "1/3", "2/3", 0.2114], ["Ba", "2d", "1/3", "2/3", 0.5681], ["Ta", "2c", 0, 0, 0.3137], ["Ta", "2d", "1/3", "2/3", 0.8962], ["O", "3e", 0.5, 0, 0], ["O", "6i", 0.1633, 0.8367, 0.3859], ["O", "6i", 0.1689, 0.8311, 0.8093]], "relaxed_in": "r²SCAN", "starting_structure": "a measured one from the Crystallography Open Database"}, "notes_on_the_results": {"notes": ["In PBEsol without spin, the d shells of Ta1 and Ta2 have under 0.25 states in the nearest 1.5 eV of the filled bands or of the empty ones. That is this method's cut-off, so it finds no open shell to correlate."]}, "run_times": {"this_calculation": ["Quantum ESPRESSO, PBEsol ground state with its orbital projections (24 atoms): 33 s on 16 vCPUs (AMD EPYC)."]}}